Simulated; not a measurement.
{"formula": "Y2O2Te", "space_group": "I4/mmm", "property": "point defect", "of": {"defect": "Cl on O's site"}, "method": {"name": "HSE06 supercell at one k-point, with the atoms held where r²SCAN left them after a search in PBEsol, and corrected for its size", "program": "VASP 6.6.1, with our DFT code for the band gap and the permittivities, and pydefect 0.10.1 for the correction"}, "notes": ["Charges from +1 to −1 were calculated, in a supercell of 60 atoms whose images lie 11.1 Å apart. There, at one mean-value k-point, away from Γ, VASP relaxed ten defect structures with PBEsol, and then, with r²SCAN, the best at each charge that the defect held. A relaxation stops, often at its first step in the second functional, once it is predicted to gain under 4 meV more in the first or 8 meV in the second, and that gain is counted. One that runs out of steps may have up to 50 meV left. The size correction (after Kumagai and Oba) uses a static permittivity of 14 to 28 by axis.", "Only the nearest neighbours are listed, so longer bonds may be left out.", "A shallow level's depth isn't the hybrid's own, since the model takes its mass and permittivity from the study in r²SCAN.", "The remaining notes are on the crystal's structure and ground state.", "The gap in r²SCAN is typically 20 to 30% too narrow, by our tests."], "caution": "Some of these results are doubtful; see the notes after them.", "structure": {"cell": {"a": 3.924, "c": 12.464}, "sites": [["Y", "4e", 0, 0, 0.3367], ["O", "4d", 0, 0.5, 0.25], ["Te", "2a", 0, 0, 0]], "relaxed_in": "r²SCAN", "starting_structure": "a calculated one from the Materials Project"}, "values": {"host_band_gap_eV": 1.65, "stable_charges": [1, 0], "transition_levels": [{"charges": "+1/0", "above_valence_band_eV": 1.6, "below_conduction_band_eV": 0.05, "kind": "shallow donor"}]}, "ground_state": {"method": "r²SCAN", "program": "our DFT code", "energy_above_hull_meV_per_atom": 0, "magnetic_order": "none"}, "notes_on_the_results": {"notes": ["VASP then ran HSE06 on two of the defect's structures and on the perfect cell, with the atoms held. Those are the states that were stable in r²SCAN or might become so, and the hybrid hasn't tested any other charge. The valence-band top is the perfect cell's highest level, moved by r²SCAN's step from its k-point to the true top, and the gap of 1.7 eV is HSE06's by our DFT code. These values leave out spin–orbit coupling, which narrows the ground state's gap by 0.02 eV.", "As the Fermi level rises through the gap, the defect's charge goes from +1 to 0. (+1/0) is shallow: no deeper state of its electron was found, and a hydrogen-like model with a calculated band mass of 1.7 free-electron masses binds it by roughly 0.047 eV. No negative state was found to be stable in the gap.", "Counting from the valence-band top, the study from r²SCAN's energies, in the same gap, has (+1/0) shallow, about 0.047 eV from the conduction-band bottom by a hydrogen-like model.", "At a charge of +1, it has 4 Y at 2.56 Å and 4 O at 2.79 Å, where O had 4 Y at 2.24 Å and 4 O at 2.77 Å.", "In HSE06 some of the charge is in a band at a charge of 0, so that state is left out.", "At a charge of −1 the extra electrons spread widely from each of the search's usual starting structures that settled in PBEsol, whose conduction band lies too low. So four distorted starting structures were relaxed again at a k-point where that band lies 0.23 eV higher. None gave a settled structure with those electrons localised in the gap. A DX centre isn't ruled out.", "These further numbers aren't settled. A state at a charge of 0 isn't counted, since some of the charge is in a band. If it is counted, then by HSE06's own states, at +1 and 0, (+1/0) lies 0.03 eV inside the conduction band. The energy of so spread an electron depends on the cell. At its one k-point, the perfect crystal's lowest empty level lies 0.25 eV above the conduction-band bottom, and the electron gains up to 0.11 eV by exchange with itself."], "on_the_method": {"known_error": "Twenty donors' levels were 0.13 eV from measured ones on average, but the eight deeper than 0.1 eV were 0.3 off and the worst 1.2."}}, "run_times": {"this_property": ["Our DFT code, r²SCAN single point (5 atoms, 100 k-points): 4 s on 4 vCPUs (AMD EPYC).", "Our DFT code, HSE06 single point with band energies (5 atoms, 147 k-points, bands at 4 k-points): 6.1 min on 16 vCPUs (AMD EPYC).", "Our DFT code, r²SCAN single point with band energies (5 atoms, 243 k-points, bands at 4 k-points): 5 s on 4 vCPUs (AMD EPYC).", "Our DFT code, r²SCAN DFPT Γ-point phonons, permittivity and Born charges with their ground state (5 atoms, 147 k-points, further k-points of its own for the field's response): 34 s on 4 vCPUs (AMD EPYC).", "pydefect, finite-size charge corrections, 10 runs: 2 to 5 s each on 4 vCPUs, summing to 23 s.", "Its runs, timed or not, include those on the perfect crystal, and the semilocal search for the defect's structures."]}}